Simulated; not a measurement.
{"formula": "Ba2Mn2Sb2O", "space_group": "P6_3/mmc", "property": "lattice thermal conductivity", "of": {"temperature_K": 600}, "method": {"name": "the phonons' Boltzmann equation with three-phonon, four-phonon and isotope scattering but none by spins, and wave-like tunnelling between branches, on forces from r²SCAN+rVV10", "program": "The DFT code, phono3py 4.13 and FourPhonon 1.3, with our own scripts for the force constants", "known_error": "In our test of r²SCAN near 300 K on 44 crystals that are bonded in three dimensions, it lay typically 13% above single crystals' measured values and 50% above polycrystals', and one in ten was off by a factor of 2. None of those was a metal or a magnet, or held hydrogen."}, "notes": ["The conductivity is a mean over directions, for the perfect lattice as it is at 0 K, whether or not that survives to this temperature.", "The force constants were fitted to the forces in 28 randomly displaced supercells, with Born charges found by perturbation theory with PBEsol+U, on the crystal as relaxed in that, with a U of 3.9 eV on Mn.", "The strongest bonds set the cubic forces' share, which says little of a loosely held atom.", "The carriers' medians are weighted by the heat that each mode carries, and that of the free path needn't be the product of the other two. These medians follow whichever modes still carry the heat, so more scattering can raise them.", "Branches are counted from the lowest at each wavevector.", "The phonons' mesh has 507 wavevectors, and a listed mode's share of the heat is that of all its equivalent wavevectors together. The modes nearest Γ also stand for the longer waves that the mesh misses, so their shares, and those of the lowest frequencies, depend on the mesh.", "Tunnelling between branches is in the conductivity, and is left out of the shares of the heat and of the medians.", "The grains' walls are taken to scatter every phonon. The values by axis within one grain have the bulk crystal's tunnelling.", "An element's sites are numbered in the order in which the structure lists them.", "The heat capacity and the diffusivity too are the vibrations' alone.", "Wavevectors q are in the reciprocal axes of the conventional cell.", "The values leave out spin–orbit coupling.", "The remaining notes are on the crystal's structure and ground state.", "A non-collinear magnetic order, of which none was calculated, may be lower.", "Without a U, the gap in r²SCAN+rVV10 of a compound with moments on an open d shell can be several times too narrow.", "r²SCAN+rVV10 can choose the wrong magnetic order, or give one to a crystal that really has none."], "caution": "The crystal's structure or ground state is in some doubt; see the notes after the results.", "structure": {"cell": {"a": 4.703, "c": 19.81}, "sites": [["Ba", "2a", 0, 0, 0], ["Ba", "2b", 0, 0, 0.25], ["Mn", "4f", "1/3", "2/3", 0.1506], ["Sb", "4f", "1/3", "2/3", 0.6147], ["O", "2c", "1/3", "2/3", 0.25]], "relaxed_in": "r²SCAN+rVV10", "starting_structure": "a measured one from the Crystallography Open Database"}, "values": {"conductivity_W_per_m_K": 2.0, "conductivity_by_axis_W_per_m_K": {"a": 2.2, "b": 2.2, "c": 1.7}, "isotopically_pure_conductivity_W_per_m_K": 2.1, "conductivity_in_100_nm_grains_W_per_m_K": 1.6, "conductivity_by_axis_within_one_100_nm_grain_W_per_m_K": {"a": 1.8, "b": 1.8, "c": 1.3}, "frequency_below_which_heat_is_carried_in_100_nm_grains_cm-1": {"50%": 56, "90%": 94}, "percent_of_heat_by_the_lowest_three_branches_in_100_nm_grains": 40, "lattice_thermal_diffusivity_mm2_per_s": 1.4, "isochoric_heat_capacity_MJ_per_m3_K": 1.5, "heat_carriers": {"median_free_path_nm": 14, "median_speed_km_per_s": 1.8, "median_lifetime_ps": 8.0, "percent_of_heat_capacity_that_carries_half_the_heat": 2.6}, "frequency_below_which_heat_is_carried_cm-1": {"50%": 52, "90%": 90}, "percent_of_heat_by_frequency_cm-1": {"0 to 20": 12, "20 to 40": 24, "40 to 60": 28, "60 to 80": 20, "80 to 100": 10, "100 to 120": 3, "over 120": 3}, "percent_of_heat_by_branch": {"1": 17, "2": 12, "3": 18, "4": 6, "5": 10, "6": 7, "7 to 42": 29}, "modes_that_carry_the_most_heat": [{"branch": 3, "at": "q = (1/13, 0, 0)", "equivalent_wavevectors": 6, "frequency_cm-1": 25, "speed_km_per_s": 3.9, "lifetime_ps": 33, "percent_of_heat": 6.0}, {"branch": 1, "at": "q = (1/13, 0, 1/3)", "equivalent_wavevectors": 12, "frequency_cm-1": 18, "speed_km_per_s": 2.1, "lifetime_ps": 52, "percent_of_heat": 5.0}, {"branch": 1, "at": "q = (1/13, 0, 0)", "equivalent_wavevectors": 6, "frequency_cm-1": 13, "speed_km_per_s": 2.0, "lifetime_ps": 61, "percent_of_heat": 3.1}, {"branch": 3, "at": "q = (0, 0, 1/3)", "equivalent_wavevectors": 2, "frequency_cm-1": 21, "speed_km_per_s": 3.6, "lifetime_ps": 54, "percent_of_heat": 3.1}, {"branch": 5, "at": "q = (1/13, 0, 1/3)", "equivalent_wavevectors": 12, "frequency_cm-1": 34, "speed_km_per_s": 3.8, "lifetime_ps": 8.0, "percent_of_heat": 2.5}, {"branch": 2, "at": "q = (1/13, 0, 1/3)", "equivalent_wavevectors": 12, "frequency_cm-1": 19, "speed_km_per_s": 2.3, "lifetime_ps": 18, "percent_of_heat": 2.0}, {"branch": 5, "at": "q = (1/13, 1/13, 1/3)", "equivalent_wavevectors": 12, "frequency_cm-1": 47, "speed_km_per_s": 3.0, "lifetime_ps": 11, "percent_of_heat": 1.7}, {"branch": 6, "at": "q = (2/13, 0, 0)", "equivalent_wavevectors": 6, "frequency_cm-1": 50, "speed_km_per_s": 3.2, "lifetime_ps": 14, "percent_of_heat": 1.3}], "heat_capacity_weighted_anharmonic_linewidth_percent_of_frequency": 2.8, "that_linewidth_without_four_phonon_scattering_percent": 1.3, "cubic_forces_at_classical_thermal_displacements_percent_of_harmonic": 28, "four_phonon_percent_of_heat_carrying_phonons_scattering": 14, "tunnelling_percent_of_conductivity": 6}, "ground_state": {"method": "r²SCAN+rVV10", "program": "dft", "energy_above_hull_meV_per_atom": 0, "magnetic_order": "antiferromagnetic"}, "notes_on_the_results": {"notes": ["The forces are those of the antiferromagnetic state that was calculated, at 0 K. Its spins then have less symmetry than the crystal, so the fit averages the force constants over their domains, and misses the harmonic forces by 1.7%. Heat that the spins carry is left out, and so is their scattering of phonons. That scattering would lower the lattice's part, above all where the spins are disordered. In our test at 300 K, MnF₂, MnO and MnTe, and NiO and Fe₂O₃ with a U, came out at 0.7 to 1.4 times their measured conductivities, but Cr₂O₃ at 3.4 times.", "The conductivity would be 34% higher without four-phonon scattering, and 2% lower in the relaxation-time approximation. The rise without four-phonon scattering is more than those collisions' share suggests, partly since it rests on modes with little other scattering, which are sampled coarsely.", "Our own correction for the longest sound waves, which phono3py's mesh samples poorly, gives 9% of the conductivity.", "Tunnelling isn't calculated again for the mean values without four-phonon scattering, with one isotope of each element and in grains, but is held at 0.13 W/(m K).", "By the fitted force constants, the lowest optical mode at Γ is 38 cm⁻¹, moving the atoms mostly perpendicular to c, with 38% of its kinetic energy on Ba (38% on Ba2), 36% on Sb and 22% on Mn; and the lowest mode of the waves that double the cell, at A, is 21 cm⁻¹, moving the atoms mostly perpendicular to c, with 43% of its kinetic energy on Ba (23% on Ba2 and 20% on Ba1), 37% on Sb and 17% on Mn. Under 40 cm⁻¹ the fit can be off by tens of cm⁻¹, and can hide a weak instability.", "A separate calculation of its harmonic spectrum, by frozen waves, found no imaginary mode at its own wavevectors.", "The remaining notes are on the crystal's structure and ground state.", "In its magnetic order, a distortion strains the crystal by up to 0.4% and shifts atoms by up to 0.02 Å, which is averaged out in the structure that is given."]}, "run_times": {"this_property": ["Drawing of randomly displaced supercells: 2 s on 4 vCPUs (Intel Xeon).", "r²SCAN+rVV10 single point, 32 runs (spin-polarised): from 50 s (112 atoms, 2 k-points) to 5.2 min (140 atoms, 6 k-points) on 16 vCPUs, summing to 52 min.", "PBEsol+U single point (28 atoms, 18 k-points, spin-polarised): 30 s on 4 vCPUs (AMD EPYC).", "PBEsol+U single point (28 atoms, 48 k-points, spin-polarised): 28 s on 16 vCPUs (AMD EPYC).", "PBEsol+U relaxation (28 atoms, 18 k-points, spin-polarised, 6 steps): 27 s on 16 vCPUs (AMD EPYC).", "PBEsol+U single point with band energies, 3 runs (28 atoms, 48 k-points, spin-polarised): from 33 s (bands at 15 k-points) to 73 s (bands at 56 k-points) on 16 vCPUs (AMD EPYC), summing to 2.4 min.", "PBEsol+U DFPT permittivity and Born charges with their ground state, 2 runs (28 atoms, spin-polarised): 9.2 min (30 k-points, 144-point k-mesh for the field's response in a reduced basis) and 53 min (120 k-points) on 32 vCPUs (AMD EPYC).", "phono3py and FourPhonon, phonon Boltzmann transport with three-phonon scattering and randomly sampled four-phonon processes, after a fit of force constants to given forces (14 atoms, 507 three-phonon q-points): 1.8 min on 16 vCPUs (AMD EPYC).", "Together these used 48 vCPU-hours."]}}